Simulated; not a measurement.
{"formula": "Zn3BeSe4", "space_group": "P-43m", "property": "point defect", "of": {"defect": "interstitial Zn"}, "method": {"name": "HSE06 supercell at one k-point, with the atoms held where r²SCAN left them after a search in PBEsol, and corrected for its size", "program": "VASP 6.6.1, with our DFT code for the band gap and the permittivities, and pydefect 0.10.1 for the correction"}, "notes": ["Only its likeliest places were calculated, so a lower one may have been missed. Only the nearest neighbours are listed, so longer bonds may be left out.", "The remaining notes are on the crystal's structure and ground state.", "The gap in r²SCAN is typically 20 to 30% too narrow, by our tests."], "caution": "Some of these results are doubtful; see the notes after them.", "values": {"host_band_gap_eV": 2.99, "stable_charges": [2, 0], "further_charges_may_be_stable": true, "transition_levels": [{"charges": "+2/0", "above_valence_band_eV": 2.06, "below_conduction_band_eV": 0.92}]}, "structure": {"cell": {"a": 5.54}, "sites": [["Zn", "3c", 0, 0.5, 0.5], ["Be", "1a", 0, 0, 0], ["Se", "4e", 0.2367, 0.2367, 0.2367]], "relaxed_in": "r²SCAN", "starting_structure": "a calculated one, made by putting other elements into a structure from the Materials Project or the Crystallography Open Database and relaxing it with the learned potential PET-OMat"}, "ground_state": {"method": "r²SCAN", "program": "our DFT code", "energy_above_hull_meV_per_atom": 17, "magnetic_order": "none"}, "notes_on_the_results": {"notes": ["Charges from +2 to −4 were calculated, in a supercell of 48 atoms whose images lie 9.6 Å apart. There, at one mean-value k-point, away from Γ, VASP relaxed 16 defect structures with PBEsol, and then, with r²SCAN, the best at each charge that the defect held. A relaxation stops, often at its first step in the second functional, once it is predicted to gain under 4 meV more in the first or 8 meV in the second, and that gain is counted. One that runs out of steps may have up to 50 meV left. The size correction (after Kumagai and Oba) uses a static permittivity of 9.0.", "VASP then ran HSE06 on five of the defect's structures and on the perfect cell, with the atoms held. Those are the states that were stable in r²SCAN or might become so, and the hybrid hasn't tested any other charge. The valence-band top is the perfect cell's highest level, moved by r²SCAN's step from its k-point to the true top, and the gap of 3.0 eV is HSE06's by our DFT code.", "As the Fermi level rises through the gap, the defect's charge goes from +2 to 0. (+2/0) lies 2.06 eV above the valence-band top and 0.92 eV below the conduction-band bottom. It takes more than one electron at once, but there the charge +1 lies 0.08 eV higher, so near that a negative U isn't shown. No negative state was found to be stable in the gap (though the crossing (0/−1) lies only 0.36 eV inside the conduction band).", "Counting from the valence-band top, the study from r²SCAN's energies, in the same gap, has (+2/0) at 1.98 eV.", "At a charge of +2, it has 4 Se at 2.42 Å, 2 Be at 2.89 Å and 4 Zn at 2.91 Å. At a charge of 0, it has 6 Zn at 2.72 to 2.79 Å and 4 Se at 2.75 Å.", "HSE06 often makes so wide a gap too narrow, by a few tenths of an eV or, in the widest, by over 2 eV, so levels may lie further from one edge or both than is given, and one just inside the true gap may be missed."], "on_the_method": {"known_error": "This sort of defect wasn't checked systematically, but donors' levels deeper than 0.1 eV were 0.3 eV from measured ones on average, and anion vacancies' 0.5 eV."}}, "run_times": {"this_property": ["Our DFT code, r²SCAN single point (8 atoms, 54 k-points): 6 s on 4 vCPUs (AMD EPYC).", "Our DFT code, HSE06 single point (8 atoms, 54 k-points): 13 s on 16 vCPUs (AMD EPYC).", "Our DFT code, r²SCAN single point with band energies (8 atoms, 108 k-points, bands at 4 k-points): 8 s on 4 vCPUs (AMD EPYC).", "Our DFT code, r²SCAN DFPT Γ-point phonons, permittivity and Born charges with their ground state (8 atoms, 5×5×5 k-mesh, further k-points of its own for the field's response): 22 s on 16 vCPUs (AMD EPYC).", "pydefect, finite-size charge corrections, 24 runs: 2 to 4 s each on 4 vCPUs, summing to 72 s.", "Its runs, timed or not, include those on the perfect crystal, and the semilocal search for the defect's structures."]}}